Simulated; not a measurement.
{"material": "amorphous Zr₀.₉La₀.₁O₁.₉₅ on SiGe", "family": "amorphous insulators on silicon, germanium and other cubic channels", "design": {"channel": "SiGe", "host": "Zr", "guest": "La", "share": 0.1, "nitrogen": 0}, "what": "one periodic stack of amorphous Zr₀.₉La₀.₁O₁.₉₅ and SiGe(001), with two interfaces", "formula": "La4Zr35Ge44O92Si44", "method": "A stack is periodic, with two abrupt interfaces on SiGe(001), and has no native oxide, interlayer, hydrogen or fixed charge. The insulator has just enough extra anions to take the electrons of the faces' cut bonds. The channel is an unstrained, ordered cell of eight atoms, and not a random alloy. The insulator was melted and quenched between the faces by the learned potential PET-MAD, with every mass set to 25 u, under restraints that keep the channel whole, its back bonds free of anions, the anions apart and the film unpolarised. Then r²SCAN relaxed it for up to about eight steps at one k-point, with the channel's inner planes held, and lined up the two sides by the potentials at their atoms. The insulator's edges are medians over 6 cells of the glass alone, which PET-MAD quenched and r²SCAN relaxed. They are from PBE0 with 1/ε∞ of exact exchange, in one snapshot of PET-MAD's zero-point and 300 K vibrations. The channel's edges are HSE06's at r²SCAN's lattice, with the valence edge raised as spin–orbit coupling raises r²SCAN's. The code is our DFT code, but for the channel's lattice and spin–orbit shift and the glass's ε∞, which are VASP's.", "check_against_measurements": {"summary": "This method failed its check, against internal photoemission from one group on 12 channels and photoemission from seven groups on silicon. Between channels, a change in the insulator's conduction edge over the channel's valence edge was 0.68 eV off (root mean square), where 0.5 was allowed and predicting no change gives 0.70. A change of insulator was 0.69 eV off for electrons, against 0.64, and 0.87 for holes, against 0.92. Without silica, both were about twice as far off as predicting no change. Against internal photoemission, the conduction edges of insulators other than silica lay 0.5 eV too low on silicon, on average, and 0.5 eV too high on germanium. Barriers for holes were 0.7 eV too high on average, and Al₂O₃'s and HfO₂'s on silicon 0.9 to 2.3 eV too high. Nine of the alloy channels weren't compared, SiGe among them. The channel's gap, which the barrier for electrons subtracts, is unchecked, as are the density, the permittivity and the bonds.", "properties": {}}, "caveats": ["The potential feels no long-range field, and it sets where the ions near the interface end up, and so the interface's dipole. Melting eight pairs again in r²SCAN moved their mean barriers by up to 0.7 eV, and the standard errors leave that out.", "A stack has a gap if r²SCAN gives it over 0.3 eV at its one k-point. The others are averaged in, and the mean is unsound if they are the majority.", "By our own rule, a cell is partly crystallised if its cations' strongest Bragg peak is over half a perfect crystal's. Glassy ones have 0.15 to 0.4 of it, and some lie between.", "The hybrid's gaps of these glasses can miss those of real films by about 2 eV either way. Silica's is 9.9 eV against a measured 8.9 (Afanas'ev and Stesmans, 2000)."], "this_stack": {"electron_barrier_ev": 1.407, "hole_barrier_ev": 3.273, "r2scan_gap_at_one_k_point_ev": 1.049}, "mean_of_all_stacks": {"electron_barrier_ev": 1.502, "hole_barrier_ev": 3.181, "percent_with_a_gap": 100.0}, "partly_crystallised": false, "strongest_bragg_peak_of_the_cations": 0.175, "mean_atom_of_the_channel_faces": {"bonds_to_insulator_anions": 2.125, "bonds_to_insulator_cations": 0.0, "bonds_along_the_face": 0.0, "share_with_under_four_bonds": 0.0}, "largest_force_left_ev_angstrom": 0.079, "quench_ps": 14.4, "structure_from_learned_potential": {"lattice_angstrom": [[11.106, 0.0, 0.0], [0.0, 11.106, 0.0], [0.0, 0.0, 30.693]], "sites_fractional": [["Si", 0.9797, 0.9859, 0.4743], ["Ge", 0.2733, 0.2571, 0.4459], ["Si", 0.0346, 0.5046, 0.4528], ["Ge", 0.2295, 0.7258, 0.4519], ["Si", 0.5082, 0.0233, 0.451], ["Ge", 0.7203, 0.2254, 0.4527], ["Si", 0.4758, 0.4684, 0.462], ["Ge", 0.7834, 0.7726, 0.4503], ["Si", 0.1245, 0.3694, 0.4047], ["Ge", 0.3882, 0.1253, 0.3999], ["Si", 0.1092, 0.881, 0.4132], ["Ge", 0.3857, 0.6164, 0.4113], ["Si", 0.6156, 0.3792, 0.4109], ["Ge", 0.8817, 0.1097, 0.4117], ["Si", 0.6214, 0.8779, 0.41], ["Ge", 0.8979, 0.6254, 0.4081], ["Si", 0.9976, 0.2432, 0.3633], ["Ge", 0.2427, 0.9971, 0.3638], ["Si", 0.009, 0.7546, 0.3618], ["Ge", 0.2501, 0.5017, 0.3625], ["Si", 0.5096, 0.257, 0.3599], ["Ge", 0.7456, 0.0006, 0.3629], ["Si", 0.5041, 0.7477, 0.3647], ["Ge", 0.7495, 0.5033, 0.3657], ["Si", 0.1223, 0.125, 0.3166], ["Ge", 0.3778, 0.375, 0.3166], ["Si", 0.1223, 0.625, 0.3166], ["Ge", 0.3778, 0.875, 0.3166], ["Si", 0.6223, 0.125, 0.3166], ["Ge", 0.8778, 0.375, 0.3166], ["Si", 0.6223, 0.625, 0.3166], ["Ge", 0.8778, 0.875, 0.3166], ["Si", 0.0027, 0.0, 0.2714], ["Ge", 0.2472, 0.25, 0.2714], ["Si", 0.0027, 0.5, 0.2714], ["Ge", 0.2472, 0.75, 0.2714], ["Si", 0.5027, 0.0, 0.2714], ["Ge", 0.7472, 0.25, 0.2714], ["Si", 0.5027, 0.5, 0.2714], ["Ge", 0.7472, 0.75, 0.2714], ["Si", 0.1223, 0.375, 0.2262], ["Ge", 0.3778, 0.125, 0.2262], ["Si", 0.1223, 0.875, 0.2262], ["Ge", 0.3778, 0.625, 0.2262], ["Si", 0.6223, 0.375, 0.2262], ["Ge", 0.8778, 0.125, 0.2262], ["Si", 0.6223, 0.875, 0.2262], ["Ge", 0.8778, 0.625, 0.2262], ["Si", 0.0027, 0.25, 0.1809], ["Ge", 0.2472, 0.0, 0.1809], ["Si", 0.0027, 0.75, 0.1809], ["Ge", 0.2472, 0.5, 0.1809], ["Si", 0.5027, 0.25, 0.1809], ["Ge", 0.7472, 0.0, 0.1809], ["Si", 0.5027, 0.75, 0.1809], ["Ge", 0.7472, 0.5, 0.1809], ["Si", 0.1223, 0.125, 0.1357], ["Ge", 0.3778, 0.375, 0.1357], ["Si", 0.1223, 0.625, 0.1357], ["Ge", 0.3778, 0.875, 0.1357], ["Si", 0.6223, 0.125, 0.1357], ["Ge", 0.8778, 0.375, 0.1357], ["Si", 0.6223, 0.625, 0.1357], ["Ge", 0.8778, 0.875, 0.1357], ["Si", 0.0031, 0.0053, 0.0898], ["Ge", 0.2533, 0.2454, 0.0923], ["Si", 0.0031, 0.5007, 0.0902], ["Ge", 0.252, 0.7469, 0.0874], ["Si", 0.51, 0.9907, 0.0873], ["Ge", 0.7543, 0.2434, 0.0881], ["Si", 0.5015, 0.5044, 0.0915], ["Ge", 0.7423, 0.7473, 0.0882], ["Si", 0.1432, 0.385, 0.0497], ["Ge", 0.3839, 0.1219, 0.0464], ["Si", 0.1181, 0.879, 0.0448], ["Ge", 0.4102, 0.6466, 0.0423], ["Si", 0.6149, 0.3686, 0.0495], ["Ge", 0.8989, 0.1333, 0.0387], ["Si", 0.6239, 0.8634, 0.0351], ["Ge", 0.8658, 0.6129, 0.0444], ["Si", 0.0417, 0.2711, 0.999], ["Ge", 0.2266, 0.0375, 0.0001], ["Si", 0.9918, 0.7467, 0.006], ["Ge", 0.3059, 0.4801, 0.0052], ["Si", 0.492, 0.2593, 0.0028], ["Ge", 0.7986, 0.9694, 0.9936], ["Si", 0.5626, 0.739, 0.9705], ["Ge", 0.7159, 0.4893, 0.9962], ["O", 0.1045, 0.8097, 0.5967], ["O", 0.4398, 0.828, 0.7213], ["O", 0.8656, 0.9834, 0.6991], ["O", 0.0817, 0.6478, 0.9857], ["Zr", 0.8156, 0.7389, 0.9152], ["O", 0.0764, 0.9342, 0.5137], ["O", 0.2827, 0.0194, 0.9446], ["O", 0.6968, 0.3804, 0.6854], ["O", 0.0471, 0.5612, 0.6166], ["O", 0.1473, 0.2097, 0.8377], ["O", 0.3109, 0.0515, 0.859], ["O", 0.2736, 0.544, 0.6806], ["Zr", 0.6499, 0.2149, 0.7112], ["O", 0.2485, 0.3868, 0.7745], ["Zr", 0.9231, 0.6019, 0.7453], ["O", 0.4147, 0.9886, 0.4888], ["La", 0.8753, 0.4345, 0.6384], ["Zr", 0.1284, 0.226, 0.6181], ["O", 0.0705, 0.0512, 0.6401], ["Zr", 0.1947, 0.5372, 0.7407], ["O", 0.7569, 0.4679, 0.5741], ["Zr", 0.4031, 0.7946, 0.7901], ["O", 0.0581, 0.5571, 0.791], ["O", 0.4223, 0.2747, 0.8392], ["Zr", 0.3816, 0.9116, 0.9034], ["O", 0.391, 0.352, 0.9842], ["O", 0.8296, 0.5753, 0.6894], ["O", 0.2575, 0.5878, 0.5669], ["O", 0.7475, 0.2753, 0.5095], ["O", 0.341, 0.7456, 0.6285], ["O", 0.0285, 0.4344, 0.7202], ["O", 0.242, 0.5285, 0.8505], ["O", 0.961, 0.1194, 0.4991], ["O", 0.2706, 0.5224, 0.9495], ["O", 0.5702, 0.1972, 0.9644], ["O", 0.8104, 0.2261, 0.7439], ["O", 0.7149, 0.4092, 0.8398], ["Zr", 0.6219, 0.5679, 0.824], ["Zr", 0.987, 0.2675, 0.7375], ["O", 0.572, 0.7293, 0.7966], ["O", 0.3359, 0.9158, 0.5715], ["Zr", 0.1206, 0.3946, 0.8362], ["O", 0.5877, 0.0422, 0.7145], ["O", 0.6009, 0.2212, 0.7815], ["La", 0.6981, 0.8757, 0.7516], ["O", 0.8916, 0.5895, 0.9368], ["O", 0.9992, 0.4946, 0.8733], ["O", 0.3623, 0.1476, 0.77], ["O", 0.143, 0.5917, 0.4727], ["Zr", 0.1932, 0.1703, 0.903], ["Zr", 0.6667, 0.2188, 0.5845], ["O", 0.5926, 0.8614, 0.6388], ["O", 0.9187, 0.8285, 0.8732], ["O", 0.9962, 0.3723, 0.9651], ["O", 0.9907, 0.4312, 0.4971], ["O", 0.163, 0.3464, 0.9018], ["Zr", 0.9465, 0.0005, 0.8591], ["Zr", 0.4245, 0.3878, 0.6545], ["Zr", 0.8267, 0.4527, 0.8915], ["Zr", 0.2268, 0.9509, 0.6259], ["La", 0.1073, 0.7203, 0.8361], ["Zr", 0.8828, 0.0746, 0.645], ["O", 0.5239, 0.9875, 0.8871], ["O", 0.9011, 0.8336, 0.9739], ["O", 0.2802, 0.7873, 0.5026], ["La", 0.0463, 0.9029, 0.7286], ["O", 0.2219, 0.1619, 0.4883], ["O", 0.5339, 0.4806, 0.769], ["O", 0.0761, 0.6645, 0.7086], ["O", 0.8732, 0.882, 0.487], ["Zr", 0.7137, 0.1977, 0.9235], ["O", 0.0561, 0.3437, 0.5729], ["O", 0.9758, 0.246, 0.6641], ["O", 0.5322, 0.5182, 0.507], ["O", 0.7345, 0.3917, 0.9468], ["O", 0.7612, 0.5567, 0.7717], ["Zr", 0.6745, 0.6012, 0.5415], ["Zr", 0.4952, 0.7382, 0.6691], ["Zr", 0.7771, 0.2445, 0.8157], ["O", 0.4914, 0.5639, 0.8677], ["O", 0.0957, 0.1234, 0.7473], ["Zr", 0.4109, 0.0152, 0.7249], ["O", 0.9572, 0.3181, 0.801], ["Zr", 0.2067, 0.0779, 0.7983], ["O", 0.5252, 0.3129, 0.6089], ["O", 0.6474, 0.1753, 0.8648], ["O", 0.6625, 0.8017, 0.9383], ["O", 0.7887, 0.0395, 0.9401], ["Zr", 0.6579, 0.5356, 0.7163], ["O", 0.8569, 0.2145, 0.5855], ["O", 0.849, 0.9474, 0.5972], ["O", 0.9896, 0.6622, 0.5353], ["O", 0.0477, 0.0778, 0.9035], ["O", 0.7283, 0.6605, 0.4853], ["O", 0.7803, 0.7477, 0.566], ["O", 0.7514, 0.622, 0.8698], ["O", 0.2772, 0.6713, 0.774], ["Zr", 0.4969, 0.106, 0.8349], ["O", 0.1424, 0.1739, 0.9775], ["Zr", 0.9607, 0.8231, 0.5573], ["O", 0.2075, 0.1034, 0.5774], ["Zr", 0.1667, 0.6733, 0.649], ["O", 0.435, 0.758, 0.9418], ["O", 0.6081, 0.5982, 0.9737], ["Zr", 0.6694, 0.8868, 0.584], ["O", 0.1741, 0.8446, 0.6758], ["O", 0.2629, 0.3153, 0.6409], ["O", 0.8277, 0.0656, 0.818], ["O", 0.1548, 0.6841, 0.9043], ["O", 0.6448, 0.7168, 0.7079], ["Zr", 0.428, 0.3304, 0.7795], ["Zr", 0.0934, 0.5302, 0.5535], ["O", 0.6265, 0.0571, 0.566], ["Zr", 0.3386, 0.6113, 0.8955], ["O", 0.5153, 0.5518, 0.6662], ["Zr", 0.9225, 0.2707, 0.528], ["O", 0.3344, 0.0378, 0.6677], ["O", 0.2729, 0.9274, 0.7665], ["O", 0.8507, 0.2662, 0.8837], ["O", 0.902, 0.7768, 0.762], ["O", 0.3696, 0.3701, 0.4713], ["O", 0.5441, 0.7339, 0.5612], ["O", 0.5053, 0.9614, 0.7925], ["O", 0.4723, 0.2945, 0.7076], ["O", 0.0752, 0.9485, 0.8179], ["Zr", 0.3609, 0.7375, 0.5599], ["O", 0.7129, 0.161, 0.6475], ["Zr", 0.2541, 0.0085, 0.5205], ["Zr", 0.0828, 0.5271, 0.9353], ["O", 0.3372, 0.7852, 0.8559], ["O", 0.611, 0.1151, 0.4684]]}, "structure_after_r2scan": {"lattice_angstrom": [[11.106, 0.0, 0.0], [0.0, 11.106, 0.0], [0.0, 0.0, 30.693]], "sites_fractional": [["Si", 0.9738, 0.9853, 0.4709], ["Ge", 0.2725, 0.2579, 0.446], ["Si", 0.031, 0.5042, 0.4516], ["Ge", 0.2237, 0.7242, 0.451], ["Si", 0.5051, 0.0206, 0.4503], ["Ge", 0.7139, 0.224, 0.4527], ["Si", 0.4705, 0.4701, 0.4611], ["Ge", 0.7782, 0.7699, 0.4493], ["Si", 0.1234, 0.3673, 0.4049], ["Ge", 0.3859, 0.1257, 0.4], ["Si", 0.107, 0.8786, 0.4131], ["Ge", 0.3808, 0.6175, 0.4115], ["Si", 0.6122, 0.3776, 0.4115], ["Ge", 0.8761, 0.1125, 0.412], ["Si", 0.6181, 0.8745, 0.4099], ["Ge", 0.8944, 0.6256, 0.4076], ["Si", 0.996, 0.2423, 0.3631], ["Ge", 0.2416, 0.9955, 0.3634], ["Si", 0.0073, 0.7535, 0.3611], ["Ge", 0.2486, 0.5002, 0.3622], ["Si", 0.5078, 0.2559, 0.3597], ["Ge", 0.7433, 0.9988, 0.3628], ["Si", 0.5013, 0.7459, 0.364], ["Ge", 0.7472, 0.5008, 0.3654], ["Si", 0.1223, 0.125, 0.3166], ["Ge", 0.3778, 0.375, 0.3166], ["Si", 0.1223, 0.625, 0.3166], ["Ge", 0.3778, 0.875, 0.3166], ["Si", 0.6223, 0.125, 0.3166], ["Ge", 0.8778, 0.375, 0.3166], ["Si", 0.6223, 0.625, 0.3166], ["Ge", 0.8778, 0.875, 0.3166], ["Si", 0.0027, 0.0, 0.2714], ["Ge", 0.2472, 0.25, 0.2714], ["Si", 0.0027, 0.5, 0.2714], ["Ge", 0.2472, 0.75, 0.2714], ["Si", 0.5027, 0.0, 0.2714], ["Ge", 0.7472, 0.25, 0.2714], ["Si", 0.5027, 0.5, 0.2714], ["Ge", 0.7472, 0.75, 0.2714], ["Si", 0.1223, 0.375, 0.2262], ["Ge", 0.3778, 0.125, 0.2262], ["Si", 0.1223, 0.875, 0.2262], ["Ge", 0.3778, 0.625, 0.2262], ["Si", 0.6223, 0.375, 0.2262], ["Ge", 0.8778, 0.125, 0.2262], ["Si", 0.6223, 0.875, 0.2262], ["Ge", 0.8778, 0.625, 0.2262], ["Si", 0.0027, 0.25, 0.1809], ["Ge", 0.2472, 0.0, 0.1809], ["Si", 0.0027, 0.75, 0.1809], ["Ge", 0.2472, 0.5, 0.1809], ["Si", 0.5027, 0.25, 0.1809], ["Ge", 0.7472, 0.0, 0.1809], ["Si", 0.5027, 0.75, 0.1809], ["Ge", 0.7472, 0.5, 0.1809], ["Si", 0.1223, 0.125, 0.1357], ["Ge", 0.3778, 0.375, 0.1357], ["Si", 0.1223, 0.625, 0.1357], ["Ge", 0.3778, 0.875, 0.1357], ["Si", 0.6223, 0.125, 0.1357], ["Ge", 0.8778, 0.375, 0.1357], ["Si", 0.6223, 0.625, 0.1357], ["Ge", 0.8778, 0.875, 0.1357], ["Si", 0.0008, 0.0084, 0.0898], ["Ge", 0.251, 0.2477, 0.0922], ["Si", 0.0002, 0.5027, 0.0902], ["Ge", 0.2492, 0.75, 0.0876], ["Si", 0.5056, 0.9932, 0.0871], ["Ge", 0.7519, 0.2459, 0.0885], ["Si", 0.4982, 0.5078, 0.0912], ["Ge", 0.7391, 0.7488, 0.0881], ["Si", 0.1395, 0.3874, 0.0494], ["Ge", 0.3803, 0.125, 0.0452], ["Si", 0.1153, 0.8823, 0.0445], ["Ge", 0.4045, 0.6502, 0.041], ["Si", 0.614, 0.3725, 0.0497], ["Ge", 0.895, 0.1377, 0.0385], ["Si", 0.6196, 0.8667, 0.035], ["Ge", 0.8631, 0.6154, 0.044], ["Si", 0.0376, 0.274, 0.9993], ["Ge", 0.2215, 0.0404, 0.9995], ["Si", 0.9858, 0.7525, 0.0058], ["Ge", 0.2991, 0.4843, 0.0052], ["Si", 0.4882, 0.2662, 0.0031], ["Ge", 0.7911, 0.9751, 0.9946], ["Si", 0.5559, 0.7446, 0.9712], ["Ge", 0.7117, 0.4948, 0.9959], ["O", 0.0934, 0.8106, 0.5946], ["O", 0.432, 0.8331, 0.7188], ["O", 0.8538, 0.9882, 0.6973], ["O", 0.0738, 0.6547, 0.9835], ["Zr", 0.8073, 0.7443, 0.9151], ["O", 0.0688, 0.9322, 0.5116], ["O", 0.2746, 0.0208, 0.9437], ["O", 0.6854, 0.3891, 0.6852], ["O", 0.034, 0.5621, 0.6148], ["O", 0.1305, 0.2073, 0.8366], ["O", 0.3005, 0.0541, 0.8578], ["O", 0.2633, 0.5411, 0.6782], ["Zr", 0.6405, 0.223, 0.709], ["O", 0.2364, 0.3893, 0.7732], ["Zr", 0.9135, 0.6078, 0.7431], ["O", 0.4115, 0.9848, 0.4882], ["La", 0.8668, 0.4354, 0.638], ["Zr", 0.1212, 0.2251, 0.6165], ["O", 0.0602, 0.0504, 0.6395], ["Zr", 0.1841, 0.5402, 0.7386], ["O", 0.7415, 0.4662, 0.5752], ["Zr", 0.3945, 0.7981, 0.7877], ["O", 0.0485, 0.5619, 0.7891], ["O", 0.41, 0.2775, 0.837], ["Zr", 0.3738, 0.9142, 0.9017], ["O", 0.3874, 0.3592, 0.9851], ["O", 0.819, 0.5804, 0.6879], ["O", 0.2448, 0.5922, 0.5694], ["O", 0.7408, 0.2755, 0.5097], ["O", 0.3328, 0.7495, 0.6271], ["O", 0.0163, 0.4368, 0.7187], ["O", 0.2326, 0.5298, 0.8495], ["O", 0.9563, 0.1173, 0.4984], ["O", 0.262, 0.525, 0.9489], ["O", 0.5626, 0.2052, 0.9634], ["O", 0.7997, 0.23, 0.7427], ["O", 0.706, 0.4147, 0.8379], ["Zr", 0.6142, 0.5737, 0.8228], ["Zr", 0.9765, 0.2699, 0.7361], ["O", 0.5628, 0.7336, 0.7941], ["O", 0.3284, 0.9147, 0.5699], ["Zr", 0.1113, 0.3953, 0.8351], ["O", 0.578, 0.05, 0.7122], ["O", 0.5907, 0.2261, 0.7802], ["La", 0.6926, 0.8865, 0.7489], ["O", 0.8842, 0.5936, 0.9357], ["O", 0.9909, 0.4973, 0.8723], ["O", 0.353, 0.1516, 0.7679], ["O", 0.1383, 0.5903, 0.4733], ["Zr", 0.1806, 0.1687, 0.9019], ["Zr", 0.6597, 0.2308, 0.5821], ["O", 0.5874, 0.8726, 0.6367], ["O", 0.9082, 0.8325, 0.8715], ["O", 0.9929, 0.3751, 0.9649], ["O", 0.9845, 0.4307, 0.4956], ["O", 0.1546, 0.346, 0.8995], ["Zr", 0.9404, 0.0018, 0.8552], ["Zr", 0.4128, 0.3951, 0.6532], ["Zr", 0.8175, 0.4586, 0.8903], ["Zr", 0.2168, 0.95, 0.6236], ["La", 0.0994, 0.7216, 0.8346], ["Zr", 0.8729, 0.0788, 0.6427], ["O", 0.5148, 0.9914, 0.8849], ["O", 0.8936, 0.8379, 0.9741], ["O", 0.2728, 0.7868, 0.5019], ["La", 0.039, 0.9088, 0.7252], ["O", 0.219, 0.1609, 0.4878], ["O", 0.5247, 0.4851, 0.7679], ["O", 0.0679, 0.664, 0.706], ["O", 0.8656, 0.8814, 0.485], ["Zr", 0.7054, 0.2031, 0.9228], ["O", 0.05, 0.3444, 0.5717], ["O", 0.9685, 0.2473, 0.663], ["O", 0.5228, 0.5244, 0.5064], ["O", 0.7295, 0.3976, 0.9465], ["O", 0.7521, 0.5662, 0.7705], ["Zr", 0.6671, 0.6032, 0.5412], ["Zr", 0.4896, 0.7472, 0.666], ["Zr", 0.7656, 0.2489, 0.8142], ["O", 0.481, 0.5667, 0.8653], ["O", 0.0859, 0.1262, 0.7464], ["Zr", 0.4017, 0.0197, 0.7225], ["O", 0.9474, 0.3215, 0.7995], ["Zr", 0.1995, 0.0818, 0.7966], ["O", 0.5174, 0.3218, 0.6086], ["O", 0.6376, 0.1804, 0.8635], ["O", 0.6566, 0.8092, 0.9391], ["O", 0.7769, 0.0479, 0.9421], ["Zr", 0.6471, 0.545, 0.7152], ["O", 0.8506, 0.2171, 0.5842], ["O", 0.8396, 0.9512, 0.595], ["O", 0.9766, 0.6614, 0.5344], ["O", 0.0348, 0.0754, 0.9023], ["O", 0.7244, 0.6576, 0.4848], ["O", 0.77, 0.7525, 0.5643], ["O", 0.7389, 0.6281, 0.8701], ["O", 0.2692, 0.6742, 0.7715], ["Zr", 0.489, 0.1109, 0.833], ["O", 0.1354, 0.1754, 0.9769], ["Zr", 0.9504, 0.8252, 0.5546], ["O", 0.1962, 0.0998, 0.5757], ["Zr", 0.1586, 0.6717, 0.6457], ["O", 0.4298, 0.762, 0.941], ["O", 0.6067, 0.6044, 0.9733], ["Zr", 0.6601, 0.8947, 0.5812], ["O", 0.1648, 0.842, 0.6733], ["O", 0.2553, 0.3135, 0.6392], ["O", 0.8163, 0.0688, 0.8164], ["O", 0.1488, 0.6861, 0.9027], ["O", 0.638, 0.7261, 0.7054], ["Zr", 0.4179, 0.3357, 0.7775], ["Zr", 0.0835, 0.5313, 0.5517], ["O", 0.6193, 0.0677, 0.566], ["Zr", 0.33, 0.6136, 0.8943], ["O", 0.5053, 0.5608, 0.6658], ["Zr", 0.9181, 0.2687, 0.5262], ["O", 0.3215, 0.0388, 0.6659], ["O", 0.2655, 0.9322, 0.764], ["O", 0.8401, 0.2732, 0.8823], ["O", 0.895, 0.7835, 0.7593], ["O", 0.3665, 0.3703, 0.4726], ["O", 0.5366, 0.7337, 0.5625], ["O", 0.4973, 0.9663, 0.7903], ["O", 0.4605, 0.3011, 0.7062], ["O", 0.0694, 0.9477, 0.8146], ["Zr", 0.3541, 0.7367, 0.5585], ["O", 0.7082, 0.1736, 0.6465], ["Zr", 0.2469, 0.0055, 0.5183], ["Zr", 0.074, 0.5308, 0.9347], ["O", 0.3299, 0.7876, 0.854], ["O", 0.6101, 0.1092, 0.4688]]}, "definitions": "The barrier for holes is the channel's valence edge less the insulator's, and that for electrons is the insulator's conduction edge less the channel's. By our own rule, the glass's valence edge passes over one filled level for every 20 anions, which in oxides usually puts it 0.2 to 0.7 eV under the highest, and with nitrogen can put it further. Its conduction edge passes over up to as many empty levels that are spread over fewer than ten atoms.", "run_times": ["r²SCAN and HSE06 on the channel's crystal in our DFT code (8 atoms): 40 s on 16 vCPUs (AMD EPYC).", "melt, quench and vibrations of the glass with PET-MAD, 6 runs (103 atoms): 1,222 to 3,414 s each on 4 vCPUs (AMD EPYC, Intel Xeon).", "r²SCAN relaxation of the glass in our DFT code, 6 runs (103 atoms): 112 to 885 s each on 16 vCPUs (AMD EPYC, Intel Xeon).", "levels of the glass in our DFT code, once with HSE06 and twice with dielectric-dependent PBE0, 6 runs (103 atoms): 249 to 346 s each on 16 vCPUs (AMD EPYC, Intel Xeon).", "melt and quench of the insulator on the channel with PET-MAD, 10 runs (219 atoms): 599 to 1,039 s each on 16 vCPUs (AMD EPYC, Intel Xeon).", "r²SCAN relaxation of the stack in our DFT code, 10 runs (219 atoms): 155 to 654 s each on 16 vCPUs (Intel Xeon)."]}